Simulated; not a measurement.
{"formula": "Cs2HfO3", "space_group": "Cmcm", "property": "spin–orbit splittings at the band edges", "method": {"name": "r²SCAN with spin–orbit coupling", "program": "dft", "known_error": "In our tests on 11 semiconductors with no atom heavier than tellurium, r²SCAN's split-off energies were typically 5% under the measured ones (in Carrier and Wei, arXiv:cond-mat/0403409), while its gaps are usually too narrow, and its spin splittings have had only one test against measurement (Sakano et al., arXiv:1205.3005)."}, "notes": ["The bands, and so the gap, were made self-consistent with spin–orbit coupling, with no atom moved.", "The crystal has an inversion, which with time reversal keeps every level twofold, so no band's spins are split.", "Coordinates of k are in the reciprocal axes of the conventional cell.", "The remaining notes are on the crystal's structure and ground state.", "The gap in r²SCAN is typically 20 to 30% too narrow, by our tests."], "values": {"r²SCAN_gap_without_the_coupling_eV": 4.56, "r²SCAN_gap_with_the_coupling_eV": 4.53, "valence_top_at": "zone-boundary point k = (1, 0, 0)", "conduction_bottom_at": "zone-boundary point k = (1, 0, 0)", "valence_spin_splitting_meV": 0, "valence_spin_splitting_coefficient_α_eV_Å": 0, "conduction_spin_splitting_meV": 0, "conduction_spin_splitting_coefficient_α_eV_Å": 0}, "structure": {"cell": {"a": 11.332, "b": 7.737, "c": 5.893}, "sites": [["Cs", "8g", 0.1628, 0.146, 0.25], ["Hf", "4c", 0, 0.5817, 0.25], ["O", "4c", 0, 0.8284, 0.25], ["O", "8e", 0.3831, 0, 0]], "relaxed_in": "r²SCAN", "starting_structure": "a calculated one from the Materials Project"}, "ground_state": {"method": "r²SCAN", "program": "dft", "energy_above_hull_meV_per_atom": 0, "magnetic_order": "none"}, "notes_on_the_results": {"notes": ["Without the coupling, neither edge is a threefold level that lies clear of the other bands, so no split-off energy is given."]}, "run_times": {"this_property": ["r²SCAN+SOC single point with band energies (12 atoms, 36 k-points, with a search for the band edges over many further k-points): 8 s on 16 vCPUs (AMD EPYC)."]}}